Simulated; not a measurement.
{"material": "amorphous Ga₀.₈Hf₀.₂O₁.₆ on monolayer WSe₂", "family": "amorphous insulators on monolayer channels", "design": {"channel": "WSe2", "host": "Ga", "guest": "Hf", "share": 0.2, "nitrogen": 0}, "what": "one cell of amorphous Ga₀.₈Hf₀.₂O₁.₆", "formula": "Ga36Hf9O72", "method": "Quenched from the melt with the learned potential PET-MAD, which also gave the vibrations, and relaxed with its cell in r²SCAN (our DFT code). The gap with vibrations is from one snapshot, so its difference from the gap at rest is noisy. A gap is at Γ. It passes over one filled level for every 20 anions, and up to as many empty ones that are spread over fewer than ten atoms. The optical permittivity is from r²SCAN in VASP.", "check_against_measurements": {"summary": "This method failed its check, against 20 barriers for holes by photoemission on MoS₂ and WS₂ of one or more layers. A change of insulator was 1.31 eV off (root mean square), where 0.5 was allowed and predicting no change gives 1.28. The values were 1.0 eV off, and the worst, one each of TiO₂ and ZnO, 2.5 eV. Three changes of channel on silica were 0.95 eV off, against 0.57. Six conduction edges by internal photoemission were from 0.4 eV too low to 1.4 eV too high. These figures are from before hydrogen was tethered to the anions in the melt. The channel's gap, which the barrier for electrons subtracts, is unchecked, as are the density, the permittivity and the bonds.", "properties": {}}, "caveats": ["By our own rule, a cell is partly crystallised if its cations' strongest Bragg peak is over half a perfect crystal's. Glassy ones have 0.15 to 0.4 of it, and some lie between.", "The hybrid's gaps of these glasses can miss those of real films by about 2 eV either way. Silica's is 9.9 eV against a measured 8.9 (Afanas'ev and Stesmans, 2000)."], "quench_ps": 14.4, "partly_crystallised": false, "density_g_cm3": 6.096, "optical_permittivity_zz": 3.611, "gap_ev": {"r2scan": 2.966, "hse06": 4.11, "dielectric_dependent_pbe0": 5.12, "dielectric_dependent_pbe0_with_vibrations": 4.908}, "cations": {"Ga": {"anions_around": 4.417, "median_bond_angstrom": 1.882}, "Hf": {"anions_around": 6.556, "median_bond_angstrom": 2.115}}, "largest_force_left_ev_angstrom": 0.019, "structure_from_learned_potential": {"lattice_angstrom": [[11.302, 0.0, 0.0], [0.0, 11.302, 0.0], [0.0, 0.0, 11.302]], "sites_fractional": [["O", 0.3606, 0.9088, 0.9176], ["O", 0.3106, 0.4163, 0.7438], ["O", 0.1577, 0.8549, 0.0716], ["O", 0.3646, 0.678, 0.9207], ["O", 0.5313, 0.1183, 0.3629], ["O", 0.0182, 0.9058, 0.4977], ["O", 0.974, 0.4219, 0.0323], ["Ga", 0.5116, 0.9211, 0.0871], ["O", 0.6846, 0.5573, 0.6165], ["O", 0.9721, 0.9169, 0.906], ["O", 0.114, 0.1656, 0.2088], ["O", 0.5164, 0.285, 0.2017], ["O", 0.4053, 0.2644, 0.5516], ["O", 0.9494, 0.5209, 0.2431], ["Ga", 0.3591, 0.5375, 0.0168], ["O", 0.3374, 0.3912, 0.379], ["Ga", 0.3345, 0.6742, 0.535], ["Ga", 0.6233, 0.0353, 0.7012], ["O", 0.0809, 0.7922, 0.7084], ["Hf", 0.5089, 0.2872, 0.4049], ["O", 0.8089, 0.7523, 0.8629], ["Ga", 0.1743, 0.4391, 0.8249], ["Hf", 0.0873, 0.787, 0.3718], ["Ga", 0.0323, 0.524, 0.3845], ["Ga", 0.7421, 0.6289, 0.7732], ["O", 0.9535, 0.1865, 0.0189], ["Ga", 0.7188, 0.8695, 0.9347], ["O", 0.3644, 0.1736, 0.803], ["O", 0.8787, 0.6661, 0.6761], ["Ga", 0.673, 0.1427, 0.0219], ["Ga", 0.9216, 0.0723, 0.9091], ["Ga", 0.8718, 0.4018, 0.1622], ["O", 0.7431, 0.1381, 0.1693], ["O", 0.0464, 0.5315, 0.7848], ["Hf", 0.8415, 0.9564, 0.5158], ["Hf", 0.475, 0.7911, 0.8256], ["Ga", 0.9141, 0.1311, 0.1708], ["O", 0.7615, 0.033, 0.9408], ["O", 0.8165, 0.3541, 0.6801], ["O", 0.5576, 0.3804, 0.7445], ["Ga", 0.938, 0.5304, 0.9142], ["O", 0.4425, 0.8874, 0.4004], ["Ga", 0.155, 0.9142, 0.6005], ["O", 0.8464, 0.9377, 0.6887], ["O", 0.264, 0.0277, 0.5131], ["Ga", 0.4873, 0.7708, 0.2898], ["O", 0.1243, 0.2856, 0.8566], ["O", 0.6651, 0.2964, 0.9704], ["O", 0.798, 0.8344, 0.085], ["Ga", 0.334, 0.1342, 0.6278], ["Ga", 0.3148, 0.9854, 0.3625], ["Ga", 0.1619, 0.0094, 0.1527], ["Ga", 0.5301, 0.5299, 0.68], ["O", 0.3925, 0.6615, 0.3712], ["O", 0.4328, 0.7777, 0.6382], ["O", 0.5743, 0.8108, 0.9867], ["O", 0.9944, 0.6425, 0.4899], ["Ga", 0.7361, 0.4127, 0.5473], ["O", 0.1813, 0.9138, 0.2975], ["O", 0.1965, 0.5626, 0.5867], ["Ga", 0.8342, 0.1911, 0.6582], ["Ga", 0.4114, 0.1767, 0.1409], ["O", 0.6593, 0.29, 0.4893], ["O", 0.2171, 0.7868, 0.5077], ["O", 0.4611, 0.0288, 0.6537], ["O", 0.1761, 0.0846, 0.9958], ["Ga", 0.497, 0.9067, 0.5504], ["Ga", 0.6834, 0.5344, 0.3033], ["O", 0.1381, 0.6243, 0.3058], ["O", 0.7837, 0.4985, 0.8667], ["O", 0.6124, 0.9053, 0.7964], ["O", 0.7989, 0.5122, 0.4258], ["O", 0.0945, 0.3828, 0.4386], ["Hf", 0.27, 0.3968, 0.5497], ["O", 0.4642, 0.4232, 0.9547], ["Ga", 0.5669, 0.3966, 0.0887], ["O", 0.6398, 0.6915, 0.2778], ["Ga", 0.9286, 0.8274, 0.7676], ["O", 0.4155, 0.5309, 0.5709], ["O", 0.5568, 0.4625, 0.3668], ["Hf", 0.1424, 0.2686, 0.0393], ["O", 0.9526, 0.1445, 0.7641], ["O", 0.2048, 0.4636, 0.9829], ["O", 0.9176, 0.2752, 0.2576], ["Hf", 0.1049, 0.5497, 0.1328], ["O", 0.1904, 0.0313, 0.7323], ["Ga", 0.4196, 0.3254, 0.8306], ["O", 0.002, 0.6517, 0.0122], ["O", 0.6089, 0.9132, 0.2235], ["Ga", 0.8255, 0.6491, 0.5212], ["O", 0.6968, 0.1702, 0.7477], ["Ga", 0.2829, 0.0462, 0.8798], ["O", 0.7155, 0.4527, 0.1625], ["O", 0.189, 0.2451, 0.6137], ["O", 0.6535, 0.9603, 0.5538], ["O", 0.9868, 0.9878, 0.1501], ["O", 0.9507, 0.7783, 0.2501], ["O", 0.7914, 0.7834, 0.4444], ["Ga", 0.4109, 0.5152, 0.3039], ["Ga", 0.6584, 0.0611, 0.2899], ["Ga", 0.7046, 0.3462, 0.8138], ["Ga", 0.0618, 0.6377, 0.6499], ["O", 0.4645, 0.5234, 0.1501], ["Ga", 0.2948, 0.7773, 0.0399], ["O", 0.3162, 0.2578, 0.0435], ["O", 0.7957, 0.9837, 0.3348], ["Hf", 0.7722, 0.8206, 0.2627], ["O", 0.3283, 0.0595, 0.216], ["O", 0.8693, 0.1285, 0.5197], ["O", 0.4029, 0.8246, 0.158], ["Hf", 0.9778, 0.8274, 0.0643], ["Ga", 0.0801, 0.2912, 0.3045], ["O", 0.5753, 0.6415, 0.7934], ["O", 0.1478, 0.3862, 0.1881], ["Ga", 0.1068, 0.1797, 0.7344], ["O", 0.5209, 0.0801, 0.0496], ["O", 0.2595, 0.6333, 0.1159]]}, "structure_after_r2scan": {"lattice_angstrom": [[11.211, -0.17, -0.022], [-0.17, 11.393, -0.035], [-0.022, -0.035, 11.238]], "sites_fractional": [["O", 0.3564, 0.9061, 0.9133], ["O", 0.3116, 0.4165, 0.745], ["O", 0.1558, 0.8539, 0.0721], ["O", 0.3615, 0.6768, 0.9201], ["O", 0.5288, 0.1171, 0.3621], ["O", 0.0195, 0.9047, 0.4985], ["O", 0.9703, 0.4201, 0.0312], ["Ga", 0.511, 0.9216, 0.0866], ["O", 0.6822, 0.556, 0.6188], ["O", 0.9722, 0.9182, 0.9063], ["O", 0.1188, 0.1674, 0.2101], ["O", 0.5168, 0.2849, 0.2001], ["O", 0.4072, 0.2662, 0.5497], ["O", 0.95, 0.5156, 0.2454], ["Ga", 0.3607, 0.54, 0.0189], ["O", 0.3359, 0.3877, 0.3776], ["Ga", 0.3329, 0.6728, 0.5346], ["Ga", 0.6246, 0.0359, 0.7035], ["O", 0.0843, 0.7912, 0.711], ["Hf", 0.5096, 0.2863, 0.4016], ["O", 0.8068, 0.7532, 0.8658], ["Ga", 0.1737, 0.4389, 0.8249], ["Hf", 0.0869, 0.7869, 0.3717], ["Ga", 0.0323, 0.5244, 0.3884], ["Ga", 0.739, 0.6284, 0.7762], ["O", 0.9573, 0.1835, 0.0203], ["Ga", 0.7178, 0.8705, 0.9341], ["O", 0.3629, 0.1729, 0.8012], ["O", 0.879, 0.6672, 0.6797], ["Ga", 0.674, 0.1435, 0.0197], ["Ga", 0.9224, 0.0713, 0.9072], ["Ga", 0.8698, 0.3966, 0.163], ["O", 0.7426, 0.1363, 0.1688], ["O", 0.0467, 0.53, 0.7857], ["Hf", 0.8445, 0.9592, 0.5181], ["Hf", 0.472, 0.7894, 0.8237], ["Ga", 0.9145, 0.1272, 0.172], ["O", 0.7607, 0.0337, 0.9396], ["O", 0.817, 0.358, 0.6775], ["O", 0.5552, 0.3778, 0.744], ["Ga", 0.9364, 0.5281, 0.9144], ["O", 0.4416, 0.8864, 0.4002], ["Ga", 0.1574, 0.9129, 0.601], ["O", 0.8495, 0.935, 0.69], ["O", 0.2679, 0.027, 0.5133], ["Ga", 0.4853, 0.7715, 0.2883], ["O", 0.127, 0.2839, 0.8564], ["O", 0.6633, 0.2955, 0.9698], ["O", 0.7955, 0.8382, 0.0858], ["Ga", 0.3386, 0.1357, 0.6266], ["Ga", 0.3198, 0.9876, 0.3613], ["Ga", 0.1618, 0.0096, 0.154], ["Ga", 0.5257, 0.5261, 0.6828], ["O", 0.3936, 0.6601, 0.3722], ["O", 0.4313, 0.7784, 0.6377], ["O", 0.5713, 0.8116, 0.9866], ["O", 0.9948, 0.6434, 0.4926], ["Ga", 0.7339, 0.4162, 0.5462], ["O", 0.1814, 0.9157, 0.2992], ["O", 0.1963, 0.5618, 0.5875], ["Ga", 0.8362, 0.1978, 0.6563], ["Ga", 0.4121, 0.1754, 0.1344], ["O", 0.6635, 0.2898, 0.483], ["O", 0.2168, 0.7852, 0.5086], ["O", 0.4624, 0.0295, 0.6541], ["O", 0.1783, 0.0839, 0.9967], ["Ga", 0.4969, 0.9079, 0.5508], ["Ga", 0.6837, 0.5377, 0.302], ["O", 0.1374, 0.6262, 0.3065], ["O", 0.7805, 0.4981, 0.8664], ["O", 0.6122, 0.9044, 0.7947], ["O", 0.7979, 0.5173, 0.4263], ["O", 0.0947, 0.3851, 0.44], ["Hf", 0.2694, 0.3954, 0.5485], ["O", 0.4675, 0.4304, 0.9535], ["Ga", 0.5659, 0.3985, 0.0881], ["O", 0.6387, 0.692, 0.2766], ["Ga", 0.9299, 0.8253, 0.7673], ["O", 0.4144, 0.5308, 0.569], ["O", 0.5578, 0.4629, 0.3694], ["Hf", 0.1453, 0.2671, 0.0393], ["O", 0.9514, 0.1481, 0.7646], ["O", 0.2052, 0.4629, 0.9838], ["O", 0.9192, 0.2724, 0.2568], ["Hf", 0.1036, 0.5489, 0.1335], ["O", 0.1858, 0.0291, 0.7324], ["Ga", 0.4161, 0.3252, 0.8357], ["O", 0.0011, 0.6503, 0.0135], ["O", 0.6075, 0.9127, 0.2251], ["Ga", 0.8256, 0.653, 0.5231], ["O", 0.6985, 0.1733, 0.7476], ["Ga", 0.2815, 0.0431, 0.8782], ["O", 0.7155, 0.4529, 0.1629], ["O", 0.1899, 0.2423, 0.6112], ["O", 0.6555, 0.9642, 0.5536], ["O", 0.9873, 0.9863, 0.1514], ["O", 0.9481, 0.7764, 0.2492], ["O", 0.7917, 0.7858, 0.4469], ["Ga", 0.4118, 0.5139, 0.3073], ["Ga", 0.6583, 0.0608, 0.2923], ["Ga", 0.7025, 0.3454, 0.8123], ["Ga", 0.0641, 0.6375, 0.6525], ["O", 0.4651, 0.5228, 0.1528], ["Ga", 0.2911, 0.7766, 0.0382], ["O", 0.3223, 0.2603, 0.0358], ["O", 0.7973, 0.9864, 0.3355], ["Hf", 0.7716, 0.823, 0.2637], ["O", 0.3293, 0.0597, 0.2129], ["O", 0.8764, 0.1303, 0.5216], ["O", 0.3996, 0.826, 0.1579], ["Hf", 0.9751, 0.8252, 0.0625], ["Ga", 0.0824, 0.2927, 0.3046], ["O", 0.5714, 0.642, 0.7936], ["O", 0.1485, 0.3872, 0.1865], ["Ga", 0.1083, 0.1774, 0.7332], ["O", 0.5202, 0.0785, 0.0461], ["O", 0.2602, 0.634, 0.1175]]}, "run_times": ["r²SCAN and HSE06 on the channel in our DFT code, 2 runs (3 to 12 atoms): 24 to 45 s each on 16 vCPUs (AMD EPYC, Intel Xeon).", "melt, quench and vibrations of the glass with PET-MAD, 6 runs (117 atoms): 2,492 to 3,789 s each on 4 vCPUs (AMD EPYC).", "r²SCAN relaxation of the glass in our DFT code, 6 runs (117 atoms): 137 to 521 s each on 16 vCPUs (AMD EPYC, Intel Xeon).", "levels of the glass in our DFT code, once with HSE06 and twice with dielectric-dependent PBE0, 6 runs (117 atoms): 489 to 868 s each on 16 vCPUs (AMD EPYC).", "melt and quench of the film with PET-MAD, 16 runs (155 atoms): 986 to 3,348 s each on 4 vCPUs (AMD EPYC, Intel Xeon).", "relaxation of the sheet on the film with PET-MAD and D3, 16 runs (191 atoms): 462 to 905 s each on 4 vCPUs (AMD EPYC, Intel Xeon).", "r²SCAN+rVV10 relaxation of the stack in our DFT code, 16 runs (191 atoms): 114 to 314 s each on 16 vCPUs (AMD EPYC, Intel Xeon)."]}